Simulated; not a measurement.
{"formula": "ScTi2W", "space_group": "P4/mmm", "property": "orbital make-up of the electronic states", "method": {"name": "r²SCAN, with Löwdin's projections of the states", "program": "our DFT code", "known_error": "In our tests on 61 crystals, our DFT code and VASP agreed within 0.05 eV on a centre and 1 point on a share nine times in ten, but another choice of orbitals often changes a share by 10 to 60% of itself, and typically moves a centre by 0.1 eV, or by 0.3 for an early metal's d and 0.7 for a metal's p."}, "notes": ["Our DFT code projects the states on free atoms' orbitals, made orthogonal by Löwdin's method, and our own script averages over energy, so counts and shares are approximate.", "A shell's centre is the mean energy of the middle 80% of its filled states, over all its element's atoms, and its marks are the means around their 10% and 90% points. Its count includes its share of the bonds, so a formally empty shell has one too.", "Energies are from the Fermi level, and states are counted down to −17 eV. A shell may have gaps between its marks, so its centre is a mean and needn't be a level. Weight in a distant band can pull a mark far out, and the centre too.", "Densities of states are of both spins, and are converged to about 5%, except beside narrow peaks and in dips. Those at the Fermi level are averaged over about 0.1 eV, so beside a steep edge they take in its tail.", "The rest of the states lies in shells that aren't named, such as most elements' outer s, or in no orbital, as between the atoms. Most metals' empty p shells aren't projected on, so their neighbours' counts and shares take in part of that weight.", "The d shell of Sc is wide enough to take in part of the neighbours' states, so its weight in the filled states and at the Fermi level can be too high.", "These states are calculated without spin–orbit coupling, which would split W 5d.", "The remaining notes are on the crystal's structure and ground state.", "r²SCAN can give a metal moments that are too large, or that the real one lacks, and can choose the wrong order."], "caution": "The crystal's structure or ground state is in some doubt; see the notes after the results.", "values": {"filled_shells": {"Sc 3d": {"electrons_per_atom": 1.8, "centre_eV": -1.12, "lower_mark_eV": -2.7, "upper_mark_eV": -0.2}, "Ti 3d": {"electrons_per_atom": 2.9, "centre_eV": -1.38, "lower_mark_eV": -3.0, "upper_mark_eV": -0.3}, "W 5d": {"electrons_per_atom": 5.2, "centre_eV": -1.85, "lower_mark_eV": -3.2, "upper_mark_eV": -0.6}}, "states_at_the_fermi_level_per_eV_per_atom": 0.89, "mean_states_per_eV_per_atom_in_ranges_from_the_fermi_level": {"−1.5 to 0 eV": 1.32, "−0.3 to 0 eV": 1.14, "0 to 0.3 eV": 0.88, "0 to 1.5 eV": 1.09}, "shares_at_the_fermi_level_percent": {"Ti 3d": 46, "W 5d": 20, "Sc 3d": 19, "the rest": 16}, "states_at_the_fermi_level_per_eV_per_atom_of_its_element": {"Sc 3d": 0.66, "Ti 3d": 0.81, "W 5d": 0.7}}, "structure": {"cell": {"a": 3.272, "c": 6.932}, "sites": [["Sc", "1a", 0, 0, 0], ["Ti", "2h", 0.5, 0.5, 0.2957], ["W", "1b", 0, 0, 0.5]], "relaxed_in": "r²SCAN", "starting_structure": "a calculated one from the Alexandria database"}, "ground_state": {"method": "r²SCAN", "program": "our DFT code", "energy_above_hull_meV_per_atom": 114, "magnetic_order": "ferromagnetic", "kind_of_order_is_decided_in_this_method": false}, "notes_on_the_results": {"notes": ["Within 1.5 eV of the Fermi level the density of states, per eV and atom and averaged over about 0.1 eV, is highest (1.55) at −1.15 eV. Within 1.5 eV of the Fermi level it is lowest (0.80) at +1.35 eV.", "The remaining notes are on the crystal's structure and ground state.", "The magnetic order is undecided, since the lowest states are too close to rank with confidence."]}, "run_times": {"this_property": ["Our DFT code, r²SCAN single point with density of states (4 atoms, 605 k-points, 4,000-point k-mesh for the density of states, spin-polarised): 72 s on 4 vCPUs (Intel Xeon)."]}}